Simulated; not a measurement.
{"formula": "Ga3BN4", "space_group": "Cm", "property": "infrared spectrum", "method": {"name": "r²SCAN, from the harmonic vibrations at Γ and the Born charges", "program": "dft", "known_error": "In our tests of r²SCAN on 200 measured infrared and Raman lines of 41 crystals, half of the frequencies were within 1.6% and nine in ten within 7%, soft ones worst, but no intensity was compared with a measurement."}, "notes": ["By symmetry, the optical modes are 14A′ + 7A″, seen in both Raman and infrared spectra.", "The remaining notes are on the crystal's structure and ground state.", "The gap in r²SCAN is typically 20 to 30% too narrow, by our tests."], "caution": "Some of these results are doubtful; see the notes after them.", "values": {"infrared_active_lines": 21, "strongest_line_cm-1": null, "as_calculated_for_the_unstable_structure": {"strongest_line_cm-1": 652, "its_intensity_km_per_mol": 1450, "total_intensity_km_per_mol": 8151, "highest_polar_longitudinal_frequency_cm-1": 954, "lines": [{"frequency_cm-1": -175, "symmetry": "A″ (∥ b)", "relative_intensity": 61, "raman_active": true, "kinetic_energy": "N 52%, B 41%", "motion": "stretches B–N"}, {"frequency_cm-1": 151, "symmetry": "A″ (∥ b)", "relative_intensity": 0, "raman_active": true, "kinetic_energy": "Ga 88%"}, {"frequency_cm-1": 158, "symmetry": "A′ (⊥ b)", "relative_intensity": 0, "raman_active": true, "kinetic_energy": "Ga 91%"}, {"frequency_cm-1": 194, "symmetry": "A″ (∥ b)", "relative_intensity": 4, "raman_active": true, "kinetic_energy": "Ga 84%"}, {"frequency_cm-1": 205, "symmetry": "A′ (⊥ b)", "relative_intensity": 0, "raman_active": true, "kinetic_energy": "Ga 84%"}, {"frequency_cm-1": 233, "symmetry": "A′ (⊥ b)", "relative_intensity": 0, "raman_active": true, "kinetic_energy": "Ga 84%"}, {"frequency_cm-1": 363, "symmetry": "A″ (∥ b)", "relative_intensity": 10, "raman_active": true, "kinetic_energy": "N 41%, B 41%, Ga 18%"}, {"frequency_cm-1": 372, "symmetry": "A′ (⊥ b)", "relative_intensity": 0, "raman_active": true, "kinetic_energy": "Ga 98%"}, {"frequency_cm-1": 468, "symmetry": "A′ (⊥ b)", "relative_intensity": 54, "raman_active": true, "kinetic_energy": "N 62%, Ga 29%"}, {"frequency_cm-1": 483, "symmetry": "A′ (⊥ b)", "relative_intensity": 65, "raman_active": true, "kinetic_energy": "N 59%, Ga 29%"}, {"frequency_cm-1": 592, "symmetry": "A′ (⊥ b)", "relative_intensity": 12, "raman_active": true, "kinetic_energy": "N 88%"}, {"frequency_cm-1": 602, "symmetry": "A″ (∥ b)", "relative_intensity": 3, "raman_active": true, "kinetic_energy": "N 91%"}, {"frequency_cm-1": 638, "symmetry": "A′ (⊥ b)", "relative_intensity": 9, "raman_active": true, "kinetic_energy": "N 91%"}, {"frequency_cm-1": 652, "symmetry": "A″ (∥ b)", "relative_intensity": 100, "raman_active": true, "kinetic_energy": "N 82%"}, {"frequency_cm-1": 658, "symmetry": "A′ (⊥ b)", "relative_intensity": 9, "raman_active": true, "kinetic_energy": "N 92%"}, {"frequency_cm-1": 698, "symmetry": "A″ (∥ b)", "relative_intensity": 6, "raman_active": true, "kinetic_energy": "N 88%"}, {"frequency_cm-1": 726, "symmetry": "A′ (⊥ b)", "relative_intensity": 32, "raman_active": true, "kinetic_energy": "N 79%, B 18%"}, {"frequency_cm-1": 767, "symmetry": "A′ (⊥ b)", "relative_intensity": 65, "raman_active": true, "kinetic_energy": "N 80%, B 16%"}, {"frequency_cm-1": 775, "symmetry": "A′ (⊥ b)", "relative_intensity": 34, "raman_active": true, "kinetic_energy": "N 88%"}, {"frequency_cm-1": 808, "symmetry": "A′ (⊥ b)", "relative_intensity": 41, "raman_active": true, "kinetic_energy": "B 50%, N 49%", "motion": "stretches B–N"}, {"frequency_cm-1": 825, "symmetry": "A′ (⊥ b)", "relative_intensity": 56, "raman_active": true, "kinetic_energy": "B 62%, N 38%", "motion": "stretches B–N"}]}}, "structure": {"cell": {"a": 11.122, "b": 3.045, "c": 5.264, "beta": 117}, "sites": [["Ga", "2a", 0, 0, 0], ["Ga", "2a", 0.2404, 0, 0.5795], ["Ga", "2a", 0.4822, 0, 0.4809], ["B", "2a", 0.7351, 0, 0.0501], ["N", "2a", 0.0517, 0, 0.3894], ["N", "2a", 0.2871, 0, 0.256], ["N", "2a", 0.5748, 0, 0.8993], ["N", "2a", 0.8011, 0, 0.8373]], "relaxed_in": "r²SCAN", "starting_structure": "an ordered model of a disordered alloy, made by putting other elements into a structure from the Materials Project or the Crystallography Open Database and relaxing it with the learned potential PET-OMat"}, "ground_state": {"method": "r²SCAN", "program": "dft", "energy_above_hull_meV_per_atom": 271, "magnetic_order": "none"}, "notes_on_the_results": {"notes": ["No line or strength counts as a value, since the structure is unstable.", "The Born charges, as means over directions and each element's atoms, are 2.62 for Ga, 2.46 for B and −2.58 for N.", "An imaginary frequency means that in r²SCAN the crystal would distort along that vibration. Moving the atoms along the vibration at 175i cm⁻¹ would lower the space group to P1.", "The lines are at their harmonic, transverse frequencies, and a negative one is imaginary. Stability away from Γ wasn't calculated. Intensities are areas, averaged over directions and for a mole of the formula as it's written. A relative one has the largest as 100. Brackets give the direction of the field that is absorbed. Only the main shares of the kinetic energy are given. A line with no motion named may still stretch bonds.", "The remaining notes are on the crystal's structure and ground state.", "Another structure of this formula, one from the Materials Project in space group P-43m, lies 45 meV per atom below the crystal."]}, "run_times": {"this_property": ["r²SCAN DFPT Γ-point phonons, permittivity and Born charges with their ground state (8 atoms, 200 k-points, further k-points of its own for the field's response): 26 s on 16 vCPUs (Intel Xeon)."]}}